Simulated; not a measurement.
{"formula": "NiAu3", "space_group": "P4/mmm", "property": "magnetic moments under pressure", "method": {"name": "r²SCAN, from cells of slightly less and more volume with the shape and atoms relaxed, at 0 K", "program": "dft", "known_error": "In our tests of r²SCAN on three strongly magnetic metals, the net moment's fall with pressure was within 12% of the measured one in two of them, but three times too small in YFe₂, and in 29 crystals whose d ln m/d ln V was 1 or more, another meta-GGA found no magnetic order in half, and typically differed by a factor of two in the rest."}, "notes": ["The values leave out spin–orbit coupling."], "caution": "The crystal's structure or ground state is in some doubt; see the notes after the results.", "values": {"log_moment_slope_with_log_volume": 3.7, "hydrostatic_bulk_modulus_GPa": 161}, "structure": {"cell": {"a": 2.933, "c": 7.307}, "sites": [["Ni", "1a", 0, 0, 0], ["Au", "1b", 0, 0, 0.5], ["Au", "2h", 0.5, 0.5, 0.2206]], "relaxed_in": "r²SCAN", "starting_structure": "a calculated one from the Alexandria database"}, "ground_state": {"method": "r²SCAN", "program": "dft", "energy_above_hull_meV_per_atom": 54, "magnetic_order": "antiferromagnetic"}, "notes_on_the_results": {"notes": ["With 2% less and more volume (steps of 0.02 in ln V), and the shape and atoms relaxed, in the same magnetic order, the pressure changes by +3.40 and −3.03 GPa, which is a bulk modulus of 161 GPa. Each 1% of volume changes a by 0.38% and c by 0.24%.", "The integral of the spin density's size, which is 0.18 μB per atom, changes by −7.72% when squeezed and by +7.09% when stretched, so d ln m/d ln V is 3.70.", "The remaining notes are on the crystal's structure and ground state.", "Learned potentials relaxed some other structures of this formula and put them higher, and DFT didn't calculate them, so one may still be lower.", "Only some starts reach its moments, and DFT often gives such a metal moments that the real one lacks, so this one's may not be real."]}, "run_times": {"this_property": ["r²SCAN relaxation in a fixed cell, 7 runs (8 atoms, 800 k-points, spin-polarised): from 21 s (1 step) to 34 s (3 steps) on 16 vCPUs (Intel Xeon), summing to 2.9 min."]}}